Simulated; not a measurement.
{"formula": "K4HgSb2", "space_group": "R-3m", "property": "Bader charges", "method": {"name": "r²SCAN+rVV10, with Bader's analysis of the density", "program": "our DFT code", "known_error": "In our tests on over 100 crystals, our DFT code's and VASP's mean charges of an element differed by 0.01 e in the median, and by about 0.3 e at most, in perchlorates, where our DFT code's match a calculation with all the electrons."}, "notes": ["A Bader charge is not an oxidation state: in a salt it's usually smaller, and in an alloy it also counts how the atoms share the space.", "Our own script averages the atoms' charges, and gives any maximum of the density on a bond between two like atoms of a non-metal or metalloid to those atoms.", "The values leave out spin–orbit coupling.", "The remaining notes are on the crystal's structure and ground state.", "The gap in r²SCAN+rVV10 is typically 20 to 30% too narrow, by our tests.", "With spin–orbit coupling a gap in r²SCAN+rVV10 is usually too narrow, so it needn't be nearer the real one than the gap without."], "values": {"mean_charges_e": {"K": 0.76, "Hg": -0.54, "Sb": -1.25}, "mean_basin_volumes_Å3": {"K": 27.1, "Hg": 48.2, "Sb": 67.9}}, "structure": {"cell": {"a": 5.957, "c": 29.637}, "sites": [["K", "6c", 0, 0, 0.2075], ["K", "6c", 0, 0, 0.3845], ["Hg", "3a", 0, 0, 0], ["Sb", "6c", 0, 0, 0.0895]], "relaxed_in": "r²SCAN+rVV10", "starting_structure": "a calculated one from the Open Quantum Materials Database"}, "ground_state": {"method": "r²SCAN+rVV10", "program": "our DFT code", "energy_above_hull_meV_per_atom": 0, "magnetic_order": "none"}, "notes_on_the_results": {"notes": ["The basins leave out 4% of the cell, where the density is under 0.001 electrons per bohr³."]}, "run_times": {"this_property": ["Our DFT code, r²SCAN+rVV10 single point with Bader charges (7 atoms, 196 k-points): 14 s on 4 vCPUs (AMD EPYC)."]}}